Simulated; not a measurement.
{"formula": "Ti2InC", "space_group": "P6_3/mmc", "property": "the elastic constants, and the bulk, shear and Young's moduli", "method": {"name": "small strains, starting from the crystal as relaxed in vdW-DF3-opt2", "program": "VASP 6.6.1", "run_in": "vdW-DF3-opt2", "as_run": ["VASP strained the relaxed crystal, in vdW-DF3-opt2."], "in_general": "The cell is strained slightly along each independent direction, its atoms are relaxed, and the elastic constants are read from the stresses, in the ground state's own method and magnetic order. The moduli are Hill's means for a dense polycrystal at 0 K. They say how a perfect crystal gives at first, and nothing of when it yields or breaks. Our DFT code, VASP or ABINIT gives the forces and stresses, and our own scripts fit the constants to them. Outside our DFT code they also relax the atoms, and they correct VASP's stress for its cutoff."}, "notes": ["VASP strained the relaxed crystal, in vdW-DF3-opt2."], "values": {"bulk_modulus_in_GPa": 136, "shear_modulus_in_GPa": 102, "Young's_modulus_in_GPa": 244}, "structure": {"cell": {"a": 3.124, "c": 14.06}, "sites": [["Ti", "4f", "1/3", "2/3", 0.5788], ["In", "2c", "1/3", "2/3", 0.25], ["C", "2a", 0, 0, 0]], "relaxed_in": "vdW-DF3-opt2", "starting_structure": "a calculated one from the Materials Project"}, "notes_on_the_results": {"notes": ["Elastic constants in GPa (atoms relaxed under strains of about 2%, x along a and y in the plane of a and b): C₁₁ = 295, C₁₂ = 70.6, C₁₃ = 59.6, C₃₃ = 257, C₄₄ = 90.3.", "A polycrystal, by Hill's mean: bulk modulus 136 GPa, shear modulus 102 GPa, Young's modulus 244 GPa, Poisson's ratio 0.20."]}, "run_times": {"this_calculation": ["The learned potential PET-OMat, finite-difference Hessian to precondition DFT's relaxation, 4 runs (8 atoms): 9 to 10 s each on 4 vCPUs (AMD EPYC), summing to 39 s.", "VASP, vdW-DF3-opt2 relaxation in a fixed cell for the elastic constants, 4 runs (8 atoms, 2,420 k-points): from 8.2 min (2 steps) to 54 min (3 steps) on 16 vCPUs, summing to 2.0 h.", "Together these used 32 vCPU-hours."]}}